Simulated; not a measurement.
{"formula": "MgTi2FeIr2Ga2", "space_group": "P-4m2", "property": "electric field gradients and quadrupole couplings", "method": {"name": "r²SCAN", "program": "dft", "known_error": "These runs use the DFT code's usual PAW data, as the ground state did."}, "notes": ["The gradients are for atoms at rest. Vzz is the tensor's principal value of largest size. A coupling is the size of eQVzz/h, for the isotope's tabulated quadrupole moment Q (Stone, IAEA, INDC(NDS)-0833, 2021). A site's number counts its element's sites in the structure's order.", "Spin–orbit coupling is left out, which can move the gradients at and beside Ir. In our tests it moved some heavy elements' by next to nothing, and Bi's in Bi₂Se₃ by over half.", "The gradients are those of the magnetic state, whose order, uneven filling of the orbitals or slight distortion can give a site a gradient or an asymmetry that the structure's symmetry forbids. Where it makes a site's atoms differ, the largest is given. An NQR line leaves out the hyperfine field of that order, which would split it.", "The remaining notes are on the crystal's structure and ground state.", "r²SCAN puts the magnetic metals Cr, Fe and Co too low in energy beside many of their compounds, so one that has been made can seem unstable, most of all where that element is among its competing phases.", "r²SCAN can give a metal moments that are too large, or that the real one lacks, and can choose the wrong order."], "caution": "Some of these results are doubtful; see the notes after them.", "values": {"sites": {"Mg": {"Vzz_1e21_V_per_m2": 0.22, "asymmetry": 0.0, "isotope": "25Mg", "quadrupole_coupling_size_MHz": 1.07, "highest_NQR_line_MHz": 0.322}, "Ti": {"Vzz_1e21_V_per_m2": -1.4, "asymmetry": 0.8, "isotope": "49Ti", "quadrupole_coupling_size_MHz": 8.35, "highest_NQR_line_MHz": 1.67}, "Fe": {"Vzz_1e21_V_per_m2": -0.32, "asymmetry": 0.0}, "Ir1": {"Vzz_1e21_V_per_m2": 5.21, "asymmetry": 0.0, "Vzz_axis": "along c", "isotope": "191Ir", "quadrupole_coupling_size_MHz": 103, "highest_NQR_line_MHz": 51.4}, "Ir2": {"Vzz_1e21_V_per_m2": -6.66, "asymmetry": 0.0, "Vzz_axis": "along c", "isotope": "191Ir", "quadrupole_coupling_size_MHz": 131, "highest_NQR_line_MHz": 65.7}, "Ga": {"Vzz_1e21_V_per_m2": -0.51, "asymmetry": 0.23, "isotope": "69Ga", "quadrupole_coupling_size_MHz": 2.09, "highest_NQR_line_MHz": 1.06}}}, "structure": {"cell": {"a": 4.313, "c": 6.197}, "sites": [["Mg", "1a", 0, 0, 0], ["Ti", "2g", 0, 0.5, 0.2654], ["Fe", "1c", 0.5, 0.5, 0.5], ["Ir", "1b", 0.5, 0.5, 0], ["Ir", "1d", 0, 0, 0.5], ["Ga", "2g", 0, 0.5, 0.7402]], "relaxed_in": "r²SCAN", "starting_structure": "a calculated one from the Open Quantum Materials Database"}, "ground_state": {"method": "r²SCAN", "program": "dft", "energy_above_hull_meV_per_atom": 62, "magnetic_order": "antiferromagnetic"}, "notes_on_the_results": {"notes": ["By Löwdin's projections in the DFT code, Ir1's d orbitals hold 8.14 electrons, and dxy + dx²−y² − (dxz + dyz)/2 − dz² is +0.07, with z along the axis of Vzz; Ir2's d orbitals hold 8.05 electrons, and dxy + dx²−y² − (dxz + dyz)/2 − dz² is −0.06, with z along the axis of Vzz. These counts move charge from anions to cations, so they compare only between sites with like neighbours, and to about 0.03 electron. A positive imbalance makes Vzz more positive, but uneven p orbitals, which aren't counted, often outweigh it.", "The gradient at Ir1 and Ir2 is less sure than the known error says.", "At Mg, Ti, Fe and Ga, a coarser mesh of k-points may change the gradient by up to a quarter, or by 0.04 × 10²¹ V/m² where it is small.", "Where the asymmetry is near 1, Vzz's sign and axis say little."]}, "run_times": {"this_property": ["r²SCAN single point with electric field gradients (16 atoms, 864 k-points, spin-polarised): 3.9 min on 16 vCPUs (Intel Xeon).", "r²SCAN single point with electric field gradients on a coarser k-mesh as a check (16 atoms, 392 k-points, spin-polarised): 9.5 min on 4 vCPUs (Intel Xeon).", "r²SCAN single point (16 atoms, 392 k-points, spin-polarised): 70 s on 16 vCPUs (AMD EPYC).", "Together these used 2.0 vCPU-hours."]}}